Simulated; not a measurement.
{"formula": "Cs4La3YS8", "space_group": "R-3m", "property": "relaxed structure and formation energy", "method": {"name": "r²SCAN+rVV10", "program": "dft"}, "notes": ["A learned potential took the relaxation's first steps, and DFT finished it. No distortion of lower symmetry was looked for, except any that an order of spins or orbitals brings, so the crystal may be unstable against one.", "The hull is built from a list of measured and predicted phases of these elements, in the same method. Most of those were relaxed by a learned potential and then loosely by DFT, which in a few left the potential's cell as it was.", "In our tests the cohesive energies of 22 transition metals missed by 0.4 eV per atom on average, and a compound carries its elements' errors in proportion.", "A label such as Cs1 counts that element's sites, in the structure's order.", "The formation energy is relative to bcc Cs, double hcp La, hcp Y (ferromagnetic in r²SCAN+rVV10, unlike the real metal; the moments lower that metal by about 40 meV per Y atom) and orthorhombic S₈.", "Our list of phases has no other structure of this formula, so none was compared.", "The gap in r²SCAN+rVV10 is typically 20 to 30% too narrow, by our tests."], "caution": "Some of these results are doubtful; see the notes after them.", "values": {"formation_energy_eV_per_atom": -2.182, "energy_above_hull_meV_per_atom": 10, "cohesive_energy_eV_per_atom": 4.98, "band_gap_eV": 2.66, "density_g_per_cm3": 4.28, "volume_Å3_per_atom": 31.39, "magnetic_order": "none", "dimensions_of_bonding": 3, "is_polar": false, "nearest_neighbours_Å": {"Y–S": 2.8, "La–S": 2.89, "Cs–S": 3.49}, "neighbours": {"Cs1": "6 S at 3.57 Å [CsS₆ octahedron, angles 76 to 104°]", "Cs2": "6 S at 3.49 Å", "La": "6 S (2 at 2.89 and 4 at 2.91 Å) [LaS₆ octahedron, angles 82 to 98°]", "Y": "6 S at 2.80 Å [YS₆ octahedron, angles 86 to 94°]", "S1": "3 La at 2.89 Å and 3 Cs at 3.49 Å", "S2": "1 Y at 2.80 Å, 2 La at 2.91 Å and 3 Cs (2 at 3.49 and 1 at 3.57 Å)"}, "lowest_mixture_of_other_formulas": [{"formula": "CsLaS2", "space_group": "P6_3/mmc", "share_of_atoms": 0.75, "formation_energy_eV_per_atom": -2.196, "structure_is_by_analogy": true}, {"formula": "CsYS2", "space_group": "P6_3/mmc", "share_of_atoms": 0.25, "formation_energy_eV_per_atom": -2.181, "structure_is_by_analogy": true}], "energy_above_that_mixture_meV_per_atom": 10}, "structure": {"cell": {"a": 8.497, "c": 24.099}, "sites": [["Cs", "3a", 0, 0, 0], ["Cs", "9e", 0.5, 0, 0], ["La", "9d", 0.5, 0, 0.5], ["Y", "3b", 0, 0, 0.5], ["S", "6c", 0, 0, 0.2303], ["S", "18h", 0.161, 0.839, 0.5622]], "relaxed_in": "r²SCAN+rVV10", "before_relaxation": {"source": "a calculated one from the Alexandria database", "space_group": "R-3m", "cell": {"a": 8.583, "c": 24.225}, "sites": [["Cs", "3a", 0, 0, 0], ["Cs", "9e", 0.5, 0, 0], ["La", "9d", 0.5, 0, 0.5], ["Y", "3b", 0, 0, 0.5], ["S", "6c", 0, 0, 0.2293], ["S", "18h", 0.1614, 0.8386, 0.5615]]}}, "notes_on_the_results": {"notes": ["Through its 6 S, La shares edges with 4 La and 2 Y. Through its 6 S, Y shares edges with 6 La. That count leaves out Cs.", "No moments survive from a start with parallel spins.", "Whether the band gap is direct is left open, since the calculated cell is nearly 4 copies of a smaller one, whose bands it folds together."], "on_the_method": {"known_error": "On compounds with a large volume per atom in our tests, it missed measured formation enthalpies by 0.06 eV per atom and volumes by 1.7% on average. Its competing phases and elements may have used any of our builds. Put on one zero, their energies agreed within 0.13 meV per atom in nine of ten, but about one magnetic run in fifty ended in another state."}}, "run_times": {"relaxation_and_ground_state": ["The learned potential PET-MAD, first guess at the structure, which DFT may not use (16 atoms): 22 s on 4 vCPUs (Intel Xeon).", "r²SCAN+rVV10 single point (16 atoms, 25 k-points, spin-polarised): 20 s on 4 vCPUs (Intel Xeon).", "r²SCAN+rVV10 single point (16 atoms, 108 k-points): 10 s on 16 vCPUs (Intel Xeon).", "r²SCAN+rVV10 relaxation (16 atoms, 25 k-points, 5 steps): 14 s on 16 vCPUs (Intel Xeon).", "r²SCAN+rVV10 single point with band energies (16 atoms, 25 k-points, bands at 28 k-points): 17 s on 16 vCPUs (Intel Xeon).", "r²SCAN+rVV10 single point with band energies (16 atoms, 25 k-points, bands at 3 k-points): 9 s on 4 vCPUs (AMD EPYC).", "Together these used 14 vCPU-minutes."]}}